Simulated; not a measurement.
{"formula": "BiNbO4", "space_group": "P-1", "property": "phonon spectrum", "method": {"name": "harmonic phonons by finite displacements in r²SCAN", "program": "The DFT code for the forces and phonopy 4.13 for the interpolation, with our own scripts for the force constants and sums", "known_error": "In our tests of r²SCAN on insulators without moments, the highest optical frequency at Γ, without any longitudinal shift, was typically 1.3% from the measured one (91 crystals) and the entropy at 298 K 1.2% (62), with nine in ten within about 6 and 4%, but one soft polar mode was 30% too low."}, "notes": ["The force constants are from frozen waves at 8 distinct wavevectors, on a superlattice that is at least 11 Å across.", "The LO–TO splitting is from Born charges and ε∞ found by perturbation theory with r²SCAN.", "The sums over the modes are given whether or not the crystal survives to each temperature, and leave out anharmonicity and thermal expansion.", "An instability between the calculated wavevectors could be missed, as could a weak one to a uniform strain.", "The Debye temperature is that of a Debye spectrum with the same mean frequency, and can lie far from the usual one, which rests on the sound waves.", "The dispersion's lines are in the reciprocal axes of the conventional cell, and run from Γ up to the wave that doubles the primitive cell. A point with * is interpolated, which is least sure for the lowest branches, and can make a real mode imaginary. At ζ = 0 the longitudinal modes have their shift for that direction.", "Wavevectors q are in the reciprocal axes of the conventional cell.", "The vibrations are calculated without spin–orbit coupling, which can shift them with such heavy atoms.", "The remaining notes are on the crystal's structure and ground state.", "A real form can lie above another if it is made at high pressure or temperature. DFT can also misrank two forms, as r²SCAN puts rutile above anatase, and hcp Co above bcc.", "With spin–orbit coupling a gap in r²SCAN is usually too narrow, so it needn't be nearer the real one than the gap without."], "caution": "The crystal's structure or ground state is in some doubt; see the notes after the results.", "structure": {"cell": {"a": 5.543, "b": 7.651, "c": 7.973, "alpha": 77.79, "beta": 89.74, "gamma": 92.86}, "sites": [["Bi", "2i", 0.2169, 0.1667, 0.1264], ["Bi", "2i", 0.2651, 0.1219, 0.6282], ["Nb", "2i", 0.255, 0.6747, 0.1779], ["Nb", "2i", 0.2768, 0.6554, 0.6783], ["O", "2i", 0.0386, 0.8442, 0.6472], ["O", "2i", 0.0626, 0.4534, 0.7177], ["O", "2i", 0.0586, 0.894, 0.1765], ["O", "2i", 0.2011, 0.6704, 0.9515], ["O", "2i", 0.3434, 0.6808, 0.4472], ["O", "2i", 0.4209, 0.448, 0.2286], ["O", "2i", 0.4599, 0.1701, 0.8612], ["O", "2i", 0.4943, 0.104, 0.3219]], "relaxed_in": "r²SCAN", "starting_structure": "a measured one from the Crystallography Open Database"}, "values": {"has_imaginary_modes": false, "highest_frequency_cm-1": 888, "optical_frequencies_at_gamma_cm-1": [48, 53, 66, 72, 74, 80, 94, 94, 105, 109, 115, 120, 136, 143, 143, 156, 157, 162, 174, 181, 186, 210, 213, 214, 221, 233, 236, 242, 266, 266, 270, 277, 279, 289, 291, 300, 305, 322, 322, 330, 342, 350, 354, 357, 357, 377, 388, 415, 416, 418, 435, 448, 451, 470, 481, 503, 524, 576, 590, 598, 606, 608, 613, 639, 686, 704, 829, 867, 885], "frequencies_at_zone_boundary_cm-1": {"q = (0, 0, 1/2)": [35, 40, 47, 51, 58, 63, 68, 79, 87, 93, 109, 110, 115, 125, 136, 136, 151, 152, 153, 157, 166, 171, 181, 184, 196, 206, 216, 231, 231, 233, 234, 246, 248, 268, 271, 272, 290, 297, 305, 316, 326, 332, 341, 348, 349, 357, 381, 386, 388, 390, 409, 413, 422, 435, 449, 455, 475, 486, 518, 527, 590, 591, 598, 600, 615, 634, 689, 690, 841, 841, 861, 862], "q = (0, 1/2, 0)": [43, 49, 53, 56, 67, 74, 76, 82, 85, 86, 95, 98, 102, 109, 116, 126, 139, 142, 148, 162, 177, 181, 187, 200, 203, 216, 221, 227, 230, 249, 250, 259, 265, 272, 274, 281, 293, 304, 313, 319, 322, 332, 332, 343, 346, 354, 361, 376, 397, 404, 412, 421, 425, 444, 454, 464, 492, 516, 518, 526, 575, 590, 606, 610, 614, 628, 683, 693, 712, 861, 869, 888], "q = (0, 1/2, 1/2)": [44, 51, 53, 66, 69, 74, 76, 79, 85, 98, 102, 105, 113, 124, 127, 136, 142, 148, 152, 167, 174, 174, 177, 185, 207, 209, 217, 227, 232, 234, 238, 248, 255, 263, 268, 280, 286, 298, 305, 318, 324, 326, 340, 340, 358, 366, 384, 384, 392, 403, 415, 421, 427, 445, 448, 455, 494, 508, 526, 529, 581, 586, 596, 609, 614, 639, 677, 694, 817, 821, 872, 873], "q = (1/2, 1/2, 1/2)": [44, 55, 58, 59, 62, 65, 69, 76, 84, 102, 112, 112, 120, 123, 144, 147, 152, 152, 159, 159, 176, 181, 183, 190, 212, 214, 227, 231, 231, 238, 247, 248, 249, 259, 266, 281, 296, 299, 306, 318, 324, 328, 333, 333, 361, 363, 368, 376, 380, 392, 393, 406, 439, 452, 464, 464, 489, 492, 534, 542, 546, 576, 593, 599, 643, 656, 682, 693, 829, 830, 848, 851], "q = (1/2, 1/2, 0)": [46, 48, 54, 58, 65, 68, 75, 76, 95, 96, 106, 111, 118, 119, 130, 141, 146, 151, 157, 172, 177, 181, 192, 197, 202, 212, 224, 227, 238, 239, 247, 254, 258, 261, 269, 281, 295, 296, 314, 318, 320, 326, 335, 339, 351, 363, 372, 377, 378, 389, 422, 422, 440, 442, 449, 459, 492, 500, 529, 537, 541, 569, 587, 612, 627, 627, 682, 708, 772, 807, 870, 878], "q = (1/2, 0, 1/2)": [51, 53, 53, 59, 65, 72, 72, 76, 81, 84, 95, 99, 118, 127, 129, 137, 146, 148, 153, 162, 171, 180, 186, 191, 201, 216, 220, 222, 227, 237, 244, 251, 262, 279, 283, 287, 296, 299, 308, 315, 325, 328, 333, 337, 348, 358, 367, 375, 386, 395, 412, 429, 438, 448, 474, 477, 483, 489, 522, 538, 555, 569, 582, 607, 647, 650, 675, 691, 831, 832, 851, 852], "q = (1/2, 0, 0)": [56, 56, 57, 61, 63, 63, 74, 82, 82, 87, 96, 101, 112, 119, 126, 132, 141, 146, 161, 166, 171, 174, 189, 195, 200, 215, 222, 230, 236, 248, 251, 253, 268, 270, 274, 290, 290, 297, 303, 314, 325, 331, 334, 340, 345, 364, 374, 379, 393, 396, 422, 433, 439, 441, 469, 482, 483, 491, 513, 533, 542, 555, 598, 617, 629, 631, 664, 706, 781, 808, 871, 879]}, "dispersion_cm-1": {"(ζ, 0, 0)": {"ζ = 0": [0, 0, 0, 48, 53, 66, 72, 74, 87, 94, 102, 105, 115, 120, 136, 136, 143, 145, 156, 162, 163, 175, 182, 186, 210, 213, 214, 222, 233, 238, 246, 266, 270, 276, 277, 289, 290, 300, 305, 321, 322, 330, 337, 343, 354, 356, 357, 376, 377, 388, 415, 418, 435, 448, 450, 466, 481, 502, 518, 524, 576, 590, 605, 608, 613, 636, 686, 704, 754, 832, 867, 885], "ζ = 1/4*": [35, 39, 52, 54, 60, 66, 72, 78, 87, 91, 100, 100, 107, 123, 128, 138, 143, 145, 155, 159, 170, 172, 178, 201, 205, 216, 223, 225, 238, 244, 249, 256, 263, 272, 281, 282, 295, 302, 307, 309, 321, 327, 331, 347, 359, 362, 367, 373, 383, 393, 421, 429, 431, 444, 459, 473, 482, 503, 513, 524, 558, 573, 596, 614, 625, 637, 676, 701, 770, 821, 868, 883], "ζ = 1/2": [56, 56, 57, 61, 63, 63, 74, 82, 82, 87, 96, 101, 112, 119, 126, 132, 141, 146, 161, 166, 171, 174, 189, 195, 200, 215, 222, 230, 236, 248, 251, 253, 268, 270, 274, 290, 290, 297, 303, 314, 325, 331, 334, 340, 345, 364, 374, 379, 393, 396, 422, 433, 439, 441, 469, 482, 483, 491, 513, 533, 542, 555, 598, 617, 629, 631, 664, 706, 781, 808, 871, 879]}, "(0, ζ, 0)": {"ζ = 0": [0, 0, 0, 48, 53, 66, 72, 74, 88, 94, 100, 105, 109, 119, 120, 136, 143, 156, 156, 162, 162, 175, 186, 188, 212, 214, 218, 221, 233, 240, 250, 266, 268, 271, 277, 283, 289, 297, 305, 319, 322, 322, 330, 343, 354, 357, 357, 377, 388, 401, 415, 418, 421, 435, 448, 452, 481, 502, 524, 576, 581, 590, 601, 608, 613, 630, 686, 695, 704, 866, 870, 885], "ζ = 1/4*": [24, 30, 48, 56, 63, 67, 72, 75, 83, 92, 99, 102, 105, 111, 120, 134, 139, 145, 152, 161, 173, 179, 192, 194, 209, 215, 218, 223, 231, 243, 252, 261, 267, 272, 276, 281, 292, 301, 314, 318, 321, 327, 332, 337, 351, 355, 361, 377, 391, 403, 413, 420, 423, 444, 450, 452, 488, 500, 520, 557, 579, 594, 601, 609, 616, 627, 685, 693, 709, 863, 869, 887], "ζ = 1/2": [43, 49, 53, 56, 67, 74, 76, 82, 85, 86, 95, 98, 102, 109, 116, 126, 139, 142, 148, 162, 177, 181, 187, 200, 203, 216, 221, 227, 230, 249, 250, 259, 265, 272, 274, 281, 293, 304, 313, 319, 322, 332, 332, 343, 346, 354, 361, 376, 397, 404, 412, 421, 425, 444, 454, 464, 492, 516, 518, 526, 575, 590, 606, 610, 614, 628, 683, 693, 712, 861, 869, 888]}, "(0, 0, ζ)": {"ζ = 0": [0, 0, 0, 48, 53, 66, 72, 74, 81, 94, 101, 105, 114, 115, 120, 136, 143, 144, 156, 158, 162, 175, 182, 186, 212, 213, 214, 221, 233, 236, 242, 266, 266, 271, 277, 280, 289, 298, 305, 318, 322, 330, 335, 348, 354, 356, 357, 377, 388, 398, 416, 418, 421, 435, 448, 451, 481, 482, 517, 524, 576, 590, 600, 607, 613, 623, 686, 704, 798, 833, 867, 885], "ζ = 1/4*": [22, 28, 40, 49, 55, 66, 69, 76, 84, 95, 102, 108, 113, 123, 126, 136, 142, 146, 157, 160, 167, 172, 181, 191, 197, 213, 213, 218, 230, 236, 245, 254, 263, 265, 269, 279, 290, 299, 303, 317, 325, 334, 338, 343, 351, 358, 372, 378, 388, 396, 414, 416, 421, 435, 448, 454, 477, 485, 518, 525, 581, 591, 598, 606, 618, 627, 684, 699, 814, 840, 862, 879], "ζ = 1/2": [35, 40, 47, 51, 58, 63, 68, 79, 87, 93, 109, 110, 115, 125, 136, 136, 151, 152, 153, 157, 166, 171, 181, 184, 196, 206, 216, 231, 231, 233, 234, 246, 248, 268, 271, 272, 290, 297, 305, 316, 326, 332, 341, 348, 349, 357, 381, 386, 388, 390, 409, 413, 422, 435, 449, 455, 475, 486, 518, 527, 590, 591, 598, 600, 615, 634, 689, 690, 841, 841, 861, 862]}}, "density_of_states": {"bin_width_cm-1": 50, "percent_of_modes": [3, 12, 10, 9, 10, 9, 9, 7, 6, 5, 3, 4, 4, 2, 1, 1, 2, 3]}, "mean_frequency_cm-1": 325, "mean_frequency_by_element_cm-1": {"Bi": 97, "Nb": 253, "O": 400}, "debye_temperature_of_the_mean_frequency_K": 624, "widest_gap_cm-1": 0, "zero_point_energy_meV_per_atom": 60.5, "vibrational_free_energy_meV_per_atom": {"50 K": 60, "100 K": 58, "200 K": 46, "298 K": 26, "600 K": -72, "1000 K": -258}, "vibrational_entropy_J_per_K_mol_atoms": {"50 K": 2.4, "100 K": 7.0, "200 K": 15.8, "298 K": 23.1, "600 K": 38.3, "1000 K": 50.5}, "isochoric_heat_capacity_J_per_K_mol_atoms": {"50 K": 4.2, "100 K": 9.4, "200 K": 16.3, "298 K": 19.8, "600 K": 23.3, "1000 K": 24.3}, "isochoric_specific_heat_at_298_K_J_per_g_K": 0.324, "mean_on_site_force_constant_N_per_m": {"Bi": 181, "Nb": 488, "O": 189}, "rms_displacement_along_one_axis_at_298_K_Å": {"Bi": 0.088, "Nb": 0.067, "O": 0.096}, "rms_displacement_along_one_axis_at_0_K_Å": {"Bi": 0.033, "Nb": 0.032, "O": 0.06}, "rms_displacement_by_axis_at_298_K_Å": {"Bi": {"a": 0.087, "b": 0.085, "c": 0.09}, "Nb": {"a": 0.067, "b": 0.069, "c": 0.065}, "O": {"a": 0.095, "b": 0.095, "c": 0.098}}}, "measured": ["Measured on BiNbO4 (phase not stated): heat capacity 121.3 J/(mol K), or 20.22 J/(K·mol of atoms) (298.15 K).", "Measured on BiNbO4 (phase not stated): heat capacity 121.3 J/(mol K) (298.15 K).", "Measured: highest zone-centre phonon 900 cm⁻¹ (powder, Raman scattering at room temperature).", "Measured on BiNbO4 (phase not stated): standard entropy 147.9 J/(mol K), or 24.65 J/(K·mol of atoms) (298.15 K, low-temperature heat capacity).", "Measured on BiNbO4 (phase not stated): standard entropy 147.9 J/(mol K) (298.15 K, low-temperature heat capacity).", "Measured on BiNbO4 (phase not stated): standard entropy 24.65 J/(K·mol of atoms) (298.15 K, low-temperature heat capacity)."], "ground_state": {"method": "r²SCAN", "program": "dft", "energy_above_hull_meV_per_atom": 8, "magnetic_order": "none"}, "notes_on_the_results": {"notes": ["The optical frequencies at Γ are without the shift of the longitudinal modes, which takes none above the highest.", "The zone's boundary is listed only where a wave doubles the cell. The softest mode there has 69% of its kinetic energy on Bi, 21% on Nb and 10% on O. Bi moves furthest.", "The spectrum has no gap wider than 6 cm⁻¹.", "The remaining notes are on the crystal's structure and ground state.", "The crystal lies 8 meV per atom above another structure of this formula, a measured one (COD 1532718) in space group Pnna.", "Without spin–orbit coupling, a wide gap in r²SCAN of an oxide of Bi is typically within about 10% of the measured edge of absorption."]}, "run_times": {"this_property": ["r²SCAN single point, 334 runs: from 10 s (24 atoms, 64 k-points) to 1.9 min (48 atoms, 32 k-points) on 16 vCPUs, summing to 4.3 h.", "r²SCAN DFPT permittivity and Born charges with their ground state (24 atoms, 30 k-points, further k-points of its own for the field's response): 32 s on 16 vCPUs (AMD EPYC).", "phonopy, phonon spectrum and thermal properties from given force constants (24 atoms): 10 s on 4 vCPUs (AMD EPYC).", "phonopy, phonon density of states from given force constants (24 atoms): 5 s on 4 vCPUs (AMD EPYC).", "phonopy, phonon dispersion from given force constants (24 atoms): 2 s on 4 vCPUs (Intel Xeon).", "Together these used 69 vCPU-hours."]}}